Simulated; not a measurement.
{"reaction": "[Zn(C₅H₇O₂)(H₂O)₄]⁺ + C₅H₇O₂⁻ ⇌ [Zn(C₅H₇O₂)₂(H₂O)₂] + 2 H₂O", "what": "Binding of C₅H₇O₂⁻, to give Zn(II) with 2 × acetylacetonate, at a net charge of 0", "ligand": {"name": "acetylacetonate", "as_a_neutral_molecule": "C₅H₈O₂", "SMILES_without_its_movable_protons,_and_with_its_donors_numbered": "CC(=[O:1])[CH-:3]C(C)=[O:2]"}, "about": "An equilibrium in water at 25 °C and infinite dilution, of the sort that decides what wet etches, cleans and polishes dissolve and keep in solution. A complex here has one central atom, and is given in its lowest form found, with whatever number of bound waters that has. Ions and ligands are crossed to fill series, so many of these species would really precipitate, polymerise or react further, or form too slowly to be seen, and none of that is considered.", "series": ["Binding of C₅H₇O₂⁻, to give M(II) with 2 × acetylacetonate, at a net charge of 0", "Binding of L, with a charge of −1, to give Zn(II) with 2 × L, at a net charge of 0", "Binding of C₅H₇O₂⁻, to give Zn(II) with n × acetylacetonate, at a net charge of +2 − n"], "method": {"solvent": "There are two models of the water, both inside a continuum. The fuller one gives each solute 12 explicit outer waters, beyond any that are bound to its centre. The other has no outer waters. The continuum has no hydrogen bonds, and hydrates small or highly charged ions too weakly, so without outer waters a reaction that neutralises charge is often too favourable by many powers of ten.", "structures": "The learned potential OrbMol-v2, with a cheap continuum and corrections from DFT, searched the number of bound waters, the donors, the protons' places, the shape and the conformation. The lowest forms were then relaxed in B3LYP-D4 by PySCF, in C-PCM water with SMD's radii, with def2-SVP on H to F, def2-TZVP on heavier atoms (less the main groups' f functions), and diffuse functions on N, chalcogens and halogens. They were ranked by their free energy in ωB97M-V, the main method, less 8 kJ/mol for each bound water, which is our estimate of its gain from outer waters. The lowest was given outer waters, as were any close second and any likely form with one or two more bound waters, which may last only among outer ones. The lowest of those was then taken, by that method and the potential's vibrations, or by DFT's own where those were in doubt. It's used in every method. The model with no outer waters uses the form from which that cluster was begun, which needn't be its own lowest. Except under its clusters, a species is described below as it is with no outer waters.", "outer_waters": "The learned potential searched about 250 arrangements of the outer waters on that form, and B3LYP-D4 relaxed the whole of the likeliest cluster in which the solute keeps its protons and ligands. Its vibrations are from one-sided differences of DFT's forces, less the potential's estimate of their anharmonic error. A solute X has the chemical potential of X(H₂O)₁₂, less that of (H₂O)₁₂ at a twelfth of the liquid's concentration. One minimum so stands for the liquid's many arrangements. Bound waters may come off as it relaxes, which leaves more than 12 outer ones, and those further ones are subtracted at water's own chemical potential. The solute's conformation isn't searched again among the waters, so it may keep an inner hydrogen bond that they would really open. A free ligand, or an ion with only water's ligands, usually has the mean of two or three independent searches. Any CCSD(T) value with outer waters is ωB97M-V's, plus what CCSD(T) changes in the reaction without them, in which each proton is for this counted as H₃O⁺ less H₂O. There is none if a species has another form among the waters.", "free_energies": "All methods share the terms for nuclear motion: a rigid rotor with B3LYP-D4's unscaled harmonic vibrations, from differences of its forces, with Grimme's free-rotor entropy for modes under about 100 cm⁻¹. Small imaginary wavenumbers, which waters' nearly free turns often give, count as real. The terms include the spin's multiplicity and the symmetry number, which for a complex and its clusters is that of its donors on the nearest ideal polyhedron, halved if it's chiral and its ligand isn't. A linear complex has the whole molecule's, if that is larger. Other forms, conformers and orbital degeneracy aren't counted. Solutes are at 1 mol/L, and water is the pure liquid.", "energies": "Final energies are single points by PySCF, in the def2-TZVPD basis with density fitting, in SMD's continuum of water at 25 °C, with SMD18's radii for Br and I and at least 2 Å for each metal. Elements past Kr have def2's scalar-relativistic core potentials, and there is no other relativity, no spin–orbit coupling and no counterpoise correction. The second continuum is C-PCM, with 1.2 times the van der Waals radii (1.32 Å for H, and at least 2.4 Å for metals) and no surface tensions. The values in a vacuum are on the same structures. There most ions with two or more negative charges don't bind their last electrons, which only the basis holds in.", "water": "With outer waters, a water molecule's chemical potential is the step from (H₂O)₁₂ to (H₂O)₁₃, by the means of about 16 searches of each. Without them, it's that of one molecule in the continuum, at 55.34 mol/L.", "properties": "Charges, spins and Wiberg's bond orders are of ωB97M-V's orbitals in SMD, in intrinsic atomic orbitals that are built on the free atoms' Hartree–Fock orbitals. The frontier levels are that calculation's too, where the lowest empty one is often a diffuse state, and the dipole is about the centre of mass.", "tests": "Of 464 species that were searched again with twice the starts, 13 came out over 14 kJ/mol lower with outer waters, which is 2.5 powers of ten in a constant, and 13 as much higher. The largest fall was 25 kJ/mol. Of 925 searches of outer waters on ions that had several, 1 ended over 25 kJ/mol above their middle one, or the lower of two. Such a stray is left out, but wouldn't be noticed in a complex with a ligand, which nearly always has only one. In 189 reactions with no outer waters, ωB97M-V/def2-QZVPPD was 2.9 kJ/mol from the main method on average (4.2% of their free energies' mean size). In 189 reactions with no outer waters, ωB97M-V by Psi4 was 0.9 kJ/mol from the main method on average (1.3% of their free energies' mean size).", "runs": "The runs below include those on rival forms, whose warnings needn't apply to the forms that are used."}, "results": [{"model": "with 12 outer waters", "equation": "[Zn(C₅H₇O₂)(H₂O)₄]⁺ + C₅H₇O₂⁻ ⇌ [Zn(C₅H₇O₂)₂(H₂O)₂] + 2 H₂O", "known_error": "Against 553 binding constants that were measured, or follow from measured constants, ωB97M-V's values with 12 outer waters were 2.5 powers of ten off on average (50% of their mean size), with a mean error of +1.8. The other methods' average misses were: PBE0-D3(BJ) 3.3, r²SCAN-D4 2.9, CCSD(T) 2.5 (on 131). Between like-charged cases that differ only in the ion or the ligand, the 2741 changes were off by 67% of their measured mean size, and 92% of the 1754 of a power of ten or more had the right sign. Within one oxidation state, the 2708 changes were off by 67% of their measured mean size, and 92% of the 1736 of a power of ten or more had the right sign. The check of ωB97M-V, whose marks were 2 powers of ten, 50% and 85%, was missed. For the 172 with a ligand that we class, like this one, as binding by two donors, the mean error was +2.3, with a standard deviation of 1.8. For the 47 with this case's charges, the mean error was +0.0, with a standard deviation of 2.1. For the 45 with this ion, the mean error was +2.7, with a standard deviation of 2.1. For the 27 with this ligand, the mean error was +2.8, with a standard deviation of 1.5.", "scatter": "Independent searches of one solute's outer waters scatter by about 6 kJ/mol, which here is a standard deviation of about 1.5 in the value.", "log₁₀ K of binding": {"ωB97M-V": 6.2, "PBE0-D3(BJ)": 5.9, "r²SCAN-D4": 6.1}, "agreement": "The 3 methods agree in sign, and span 0.3, or 5% of ωB97M-V's value. They share the structures and the model of the water, whose errors aren't in that spread."}, {"model": "with no outer waters", "equation": "[Zn(C₅H₇O₂)(H₂O)₄]⁺ + C₅H₇O₂⁻ ⇌ [Zn(C₅H₇O₂)₂(H₂O)₂] + 2 H₂O", "known_error": "Against 553 binding constants that were measured, or follow from measured constants, ωB97M-V's values with no outer waters were 9.3 powers of ten off on average (185% of their mean size), with a mean error of +9.3. The other methods' average misses were: PBE0-D3(BJ) 10.0, r²SCAN-D4 10.1, LC-ωPBE-D3(BJ) 10.4, CCSD(T) 9.1 (on 188). Between like-charged cases that differ only in the ion or the ligand, the 2741 changes were off by 121% of their measured mean size, and 93% of the 1754 of a power of ten or more had the right sign. Within one oxidation state, the 2708 changes were off by 120% of their measured mean size, and 93% of the 1736 of a power of ten or more had the right sign. The check of ωB97M-V, whose marks were 2 powers of ten, 50% and 85%, was missed. For the 172 with a ligand that we class, like this one, as binding by two donors, the mean error was +9.8, with a standard deviation of 4.6. For the 47 with this case's charges, the mean error was +7.4, with a standard deviation of 4.2. For the 45 with this ion, the mean error was +8.0, with a standard deviation of 5.3. For the 27 with this ligand, the mean error was +10.1, with a standard deviation of 3.0.", "log₁₀ K of binding": {"ωB97M-V": 11.5, "PBE0-D3(BJ)": 11.1, "r²SCAN-D4": 11.1, "LC-ωPBE-D3(BJ)": 11.9}, "agreement": "The 4 methods agree in sign, and span 0.8, or 7% of ωB97M-V's value. They share the structures and the model of the water, whose errors aren't in that spread.", "in_another_continuum": {"ωB97M-V in C-PCM": 14.4}}], "free_energy's_parts_kJ_per_mol": {"ωB97M-V energy in a vacuum": -451.3, "ωB97M-V SMD solvation": 392.1, "B3LYP-D4 nuclear motion, with spin and symmetry": -6.2, "total with no outer waters": -65.4, "ωB97M-V change to the model with outer waters": 30.2, "total with 12 outer waters": -35.2}, "species": [{"species": "[Zn(C₅H₇O₂)(H₂O)₄]⁺", "spin": "singlet", "coordination_number": 6, "shape": "octahedral", "opposite_each_other": ["H₂O and H₂O", "H₂O and carbonyl O of C₅H₇O₂", "H₂O and carbonyl O of C₅H₇O₂"], "bonds_to_the_centre": [{"donor": "carbonyl O of C₅H₇O₂", "B3LYP-D4_lengths_Å": [2.027, 2.031], "ωB97M-V_bond_orders": [0.14, 0.14]}, {"donor": "H₂O", "B3LYP-D4_lengths_Å": [2.148, 2.156, 2.181, 2.188], "ωB97M-V_bond_orders": [0.1, 0.1, 0.09, 0.09]}], "ωB97M-V_charges_e": {"Zn": 1.56, "C₅H₇O₂": -0.81, "H₂O, on average": 0.06}, "most_positive_proton": {"on": "O", "ωB97M-V_charge_e": 0.433, "B3LYP-D4_bond_length_Å": 0.971}, "ωB97M-V_levels_eV": {"highest filled": -8.77, "lowest empty": 0.451}, "ωB97M-V_dipole_D": 7.46, "ωB97M-V_SMD_solvation_energy_kJ_per_mol": -291.3, "B3LYP-D4_zero_point_energy_kJ_per_mol": 545.4, "symmetry_number": 2, "searched": {"relaxations by the learned potential": 660, "constitutions ranked by DFT": 65, "forms that DFT began to relax": 11}, "other_forms": [{"form": "[Zn(C₅H₇O₂)(H₂O)₃]⁺", "spin": "singlet", "shape": "trigonal bipyramidal", "donors": {"carbonyl O of C₅H₇O₂": 2, "H₂O": 3}, "free_energy_above_it_with_no_outer_waters_kJ_per_mol": {"ωB97M-V": 5.1, "PBE0-D3(BJ)": 1.3, "r²SCAN-D4": 7.4, "LC-ωPBE-D3(BJ)": -0.8}}], "its_clusters_with_outer_waters": [{"hydrogen_bonds_given_to_the_outer_waters": 8, "hydrogen_bonds_taken_from_them": 5, "ωB97M-V_charge_on_them_e": 0.23, "B3LYP-D4_bonds_to_the_centre_Å": {"carbonyl O of C₅H₇O₂": [2.072, 2.08], "H₂O": [2.124, 2.135, 2.17, 2.185]}, "ωB97M-V_chemical_potential_less_that_with_no_outer_waters_kJ_per_mol": -13.2}]}, {"species": "C₅H₇O₂⁻", "spin": "singlet", "ωB97M-V_most_negative_donor's_charge_e": -0.73, "ωB97M-V_levels_eV": {"highest filled": -7.917, "lowest empty": 1.159}, "ωB97M-V_dipole_D": 3.38, "ωB97M-V_SMD_solvation_energy_kJ_per_mol": -252.1, "B3LYP-D4_zero_point_energy_kJ_per_mol": 285.4, "symmetry_number": 1, "searched": {"relaxations by the learned potential": 176, "constitutions ranked by DFT": 1, "forms that DFT began to relax": 3}, "its_clusters_with_outer_waters": [{"hydrogen_bonds_given_to_the_outer_waters": 0, "hydrogen_bonds_taken_from_them": 6, "ωB97M-V_charge_on_them_e": -0.41, "ωB97M-V_chemical_potential_less_that_with_no_outer_waters_kJ_per_mol": -14.3}, {"hydrogen_bonds_given_to_the_outer_waters": 0, "hydrogen_bonds_taken_from_them": 5, "ωB97M-V_charge_on_them_e": -0.37, "ωB97M-V_chemical_potential_less_that_with_no_outer_waters_kJ_per_mol": -11.1}, {"hydrogen_bonds_given_to_the_outer_waters": 0, "hydrogen_bonds_taken_from_them": 5, "ωB97M-V_charge_on_them_e": -0.37, "ωB97M-V_chemical_potential_less_that_with_no_outer_waters_kJ_per_mol": -7.1}]}, {"species": "[Zn(C₅H₇O₂)₂(H₂O)₂]", "spin": "singlet", "coordination_number": 6, "shape": "octahedral", "opposite_each_other": ["H₂O and carbonyl O of C₅H₇O₂", "H₂O and carbonyl O of C₅H₇O₂", "carbonyl O of C₅H₇O₂ and carbonyl O of C₅H₇O₂"], "bonds_to_the_centre": [{"donor": "carbonyl O of C₅H₇O₂", "B3LYP-D4_lengths_Å": [2.04, 2.043, 2.062, 2.067], "ωB97M-V_bond_orders": [0.14, 0.14, 0.12, 0.12]}, {"donor": "H₂O", "B3LYP-D4_lengths_Å": [2.236, 2.26], "ωB97M-V_bond_orders": [0.08, 0.08]}], "ωB97M-V_charges_e": {"Zn": 1.55, "C₅H₇O₂, on average": -0.82, "H₂O, on average": 0.05}, "most_positive_proton": {"on": "O", "ωB97M-V_charge_e": 0.426, "B3LYP-D4_bond_length_Å": 0.97}, "ωB97M-V_levels_eV": {"highest filled": -8.64, "lowest empty": 0.643}, "ωB97M-V_dipole_D": 5.48, "ωB97M-V_SMD_solvation_energy_kJ_per_mol": -89.6, "B3LYP-D4_zero_point_energy_kJ_per_mol": 708.7, "symmetry_number": 1.0, "searched": {"relaxations by the learned potential": 308, "constitutions ranked by DFT": 29, "forms that DFT began to relax": 9}, "other_forms": [{"form": "[Zn(C₅H₇O₂)₂(H₂O)]", "spin": "singlet", "shape": "trigonal bipyramidal", "donors": {"carbonyl O of C₅H₇O₂": 4, "H₂O": 1}, "free_energy_above_it_with_no_outer_waters_kJ_per_mol": {"ωB97M-V": -2.1, "PBE0-D3(BJ)": -6.9, "r²SCAN-D4": -0.6, "LC-ωPBE-D3(BJ)": -8.7}}, {"form": "[Zn(C₅H₇O₂)₂]", "spin": "singlet", "shape": "tetrahedral", "donors": {"carbonyl O of C₅H₇O₂": 4}, "free_energy_above_it_with_no_outer_waters_kJ_per_mol": {"ωB97M-V": 0.5, "PBE0-D3(BJ)": -9.3, "r²SCAN-D4": 3.5, "LC-ωPBE-D3(BJ)": -13.8}}], "B3LYP-D4_harmonic_wavenumbers_cm⁻¹": "12 20 35 48 62 75 78 84 86 95 99 103 118 130 144 152 153 164 166 168 182 196 213 242 245 254 261 381 383 413 416 422 424 463 488 560 564 576 576 669 671 673 673 802 806 947 948 952 954 1024 1024 1027 1028 1033 1036 1036 1036 1219 1224 1280 1281 1354 1355 1357 1358 1389 1393 1424 1424 1424 1425 1431 1432 1450 1454 1547 1549 1577 1578 1599 1611 3031 3031 3032 3032 3106 3106 3106 3106 3151 3151 3152 3152 3212 3212 3756 3758 3833 3835", "B3LYP-D4_atoms_Å": "Zn 0.000 0.000 0.000; C -0.044 -2.627 -3.487; C 0.429 -1.974 -2.211; O -0.333 -1.071 -1.730; C 1.652 -2.395 -1.645; C 2.250 -1.902 -0.469; C 3.571 -2.482 -0.025; O 1.769 -0.983 0.280; H -0.184 -1.853 -4.260; H -1.029 -3.091 -3.313; H 0.654 -3.388 -3.859; H 2.190 -3.181 -2.174; H 3.942 -3.260 -0.704; H 4.317 -1.673 0.044; H 3.460 -2.905 0.987; C 1.131 3.866 -1.691; C 0.272 2.773 -1.102; O 0.851 1.653 -0.904; C -1.083 3.051 -0.820; C -2.038 2.151 -0.305; C -3.455 2.630 -0.101; O -1.814 0.933 0.011; H 0.583 4.805 -1.838; H 1.534 3.526 -2.660; H 1.994 4.046 -1.029; H -1.432 4.059 -1.042; H -3.730 2.504 0.959; H -4.139 1.997 -0.689; H -3.593 3.680 -0.390; O 0.394 0.948 2.013; O -1.013 -1.620 1.163; H 1.279 0.714 2.337; H 0.410 1.915 1.929; H -0.365 -2.195 1.600; H -1.574 -1.286 1.881", "forms_compared_with_outer_waters": {"about": "Each is from its own search, and as DFT left it. Their free energies are by ωB97M-V and the learned potential's vibrations, and are unsure by about 10 kJ/mol. ", "forms": [{"form": "[Zn(C₅H₇O₂)₂(H₂O)₂]", "spin": "singlet", "shape": "octahedral", "donors": {"carbonyl O of C₅H₇O₂": 4, "H₂O": 2}, "free_energy_kJ_per_mol": 0}, {"form": "[Zn(C₅H₇O₂)₂(H₂O)]", "spin": "singlet", "shape": "trigonal bipyramidal", "donors": {"carbonyl O of C₅H₇O₂": 4, "H₂O": 1}, "free_energy_kJ_per_mol": 21}]}, "its_clusters_with_outer_waters": [{"hydrogen_bonds_given_to_the_outer_waters": 4, "hydrogen_bonds_taken_from_them": 6, "ωB97M-V_charge_on_them_e": -0.11, "B3LYP-D4_bonds_to_the_centre_Å": {"carbonyl O of C₅H₇O₂": [2.068, 2.073, 2.102, 2.111], "H₂O": [2.141, 2.168]}, "ωB97M-V_chemical_potential_less_that_with_no_outer_waters_kJ_per_mol": -11.9}], "the_first_cluster's_B3LYP-D4_atoms_Å": "Zn 0.000 0.000 0.000; C 0.712 -2.666 -3.372; C 0.909 -2.030 -2.021; O -0.112 -1.449 -1.519; C 2.172 -2.117 -1.396; C 2.488 -1.655 -0.106; C 3.865 -1.894 0.454; O 1.672 -1.032 0.661; H 0.413 -1.888 -4.094; H -0.119 -3.388 -3.314; H 1.612 -3.175 -3.738; H 2.960 -2.634 -1.942; H 4.507 -2.462 -0.231; H 4.335 -0.920 0.672; H 3.781 -2.432 1.411; C 1.934 2.235 -3.241; C 0.839 1.723 -2.341; O 1.212 1.217 -1.229; C -0.505 1.848 -2.752; C -1.641 1.530 -1.985; C -3.013 1.820 -2.537; O -1.609 1.012 -0.815; H 1.555 2.589 -4.208; H 2.676 1.437 -3.401; H 2.455 3.065 -2.734; H -0.680 2.286 -3.734; H -3.538 2.510 -1.856; H -3.596 0.885 -2.559; H -2.981 2.257 -3.543; O 0.220 1.436 1.572; O -1.338 -1.047 1.347; H 0.816 1.057 2.257; H 0.617 2.312 1.311; H -1.014 -1.070 2.282; H -2.193 -0.550 1.365; O -0.078 -3.865 3.975; H 0.368 -4.104 4.800; H -0.173 -2.887 4.016; O -2.273 -2.874 -0.546; H -1.996 -2.465 0.301; H -1.624 -2.474 -1.163; O -0.369 -1.106 3.896; H 0.489 -0.627 3.803; H -0.893 -0.605 4.540; O 3.383 2.157 0.049; H 4.082 2.376 -0.583; H 2.658 1.728 -0.479; O -4.735 -1.643 -0.569; H -3.867 -2.110 -0.663; H -4.947 -1.323 -1.459; O 1.342 3.830 1.056; H 2.170 3.464 0.679; H 1.536 3.951 2.016; O -3.613 0.440 0.909; H -3.009 0.780 0.203; H -4.135 -0.257 0.448; O 2.002 -0.061 3.131; H 2.725 0.606 3.127; H 2.046 -0.505 2.246; O -2.099 2.087 2.834; H -2.796 1.501 2.490; H -1.302 1.845 2.303; O 1.898 3.744 3.777; H 1.162 3.216 4.163; H 2.607 3.098 3.569; O 3.822 1.950 2.761; H 3.750 2.008 1.778; H 4.768 1.879 2.960; O -0.264 2.345 4.942; H 0.032 1.461 5.210; H -0.994 2.180 4.305"}], "run_times": ["a search by a learned potential (OrbMol-v2, with a cheap continuum), with single points by B3LYP-D4 in C-PCM water in PySCF (30 atoms): 404 s on 16 vCPUs (AMD EPYC).", "relaxation of the likeliest forms by B3LYP-D4 in C-PCM water, in PySCF, 4 runs (27 to 30 atoms): 129 to 1,023 s each on 8 vCPUs (AMD EPYC, Intel Xeon).", "a search by a learned potential (OrbMol-v2, with a cheap continuum), with single points and forces by B3LYP-D4 in C-PCM water in PySCF, 3 runs (30 to 41 atoms): 518 to 1,709 s each on 16 vCPUs (AMD EPYC, Intel Xeon).", "a search by a learned potential (OrbMol-v2, with a cheap continuum), with single points by B3LYP-D4 in C-PCM water in PySCF, 2 runs (3 to 14 atoms): 18 to 142 s each on 8 vCPUs (AMD EPYC).", "relaxation of the likeliest forms by B3LYP-D4 in C-PCM water, in PySCF, 2 runs (3 to 14 atoms): 17 to 129 s each on 4 vCPUs (AMD EPYC).", "vibrations by B3LYP-D4 in C-PCM water, in PySCF, 2 runs (3 to 14 atoms): 5 to 218 s each on 4 vCPUs (AMD EPYC).", "def2-TZVPD single points in PySCF, in four functionals in SMD water, and in ωB97M-V also in C-PCM and a vacuum, 8 runs (3 to 27 atoms): 11 to 931 s each on 4 vCPUs (AMD EPYC, Intel Xeon).", "def2-TZVPD single points in PySCF, in four functionals in SMD water, and in ωB97M-V also in C-PCM and a vacuum, 4 runs (29 to 35 atoms): 869 to 2,436 s each on 8 vCPUs (AMD EPYC, Intel Xeon).", "vibrations by B3LYP-D4 in C-PCM water, in PySCF, 5 runs (24 to 32 atoms): 554 to 1,497 s each on 16 vCPUs (AMD EPYC).", "a search of outer waters by a learned potential (OrbMol-v2, with a cheap continuum), 6 runs (50 to 71 atoms): 949 to 1,658 s each on 32 vCPUs (AMD EPYC).", "relaxation with outer waters by B3LYP-D4 in C-PCM water, in PySCF, 4 runs (50 to 63 atoms): 524 to 999 s each on 16 vCPUs (AMD EPYC, Intel Xeon).", "vibrations with outer waters by B3LYP-D4 in C-PCM water, in PySCF, 14 runs (50 to 71 atoms): 952 to 4,275 s each on 32 vCPUs (AMD EPYC, Intel Xeon).", "def2-TZVPD single points in PySCF, in three functionals in SMD water (63 atoms): 1,085 s on 32 vCPUs (AMD EPYC).", "def2-TZVPD single points in PySCF, in three functionals in SMD water, 3 runs (50 atoms): 1,127 to 1,220 s each on 16 vCPUs (AMD EPYC).", "relaxation of the likeliest forms by B3LYP-D4 in C-PCM water, in PySCF (38 atoms): 1,871 s on 16 vCPUs (AMD EPYC).", "def2-TZVPD single points in PySCF, in four functionals in SMD water, and in ωB97M-V also in C-PCM and a vacuum (38 atoms): 1,076 s on 16 vCPUs (AMD EPYC).", "vibrations by B3LYP-D4 in C-PCM water, in PySCF (35 atoms): 1,192 s on 32 vCPUs (AMD EPYC).", "relaxation with outer waters by B3LYP-D4 in C-PCM water, in PySCF, 2 runs (68 to 71 atoms): 1,212 to 1,289 s each on 32 vCPUs (AMD EPYC).", "def2-TZVPD single points in PySCF, in three functionals in SMD water, 2 runs (68 to 71 atoms): 1,378 to 1,691 s each on 60 vCPUs (Intel Xeon)."]}